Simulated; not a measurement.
{"formula": "Li4SrP2", "space_group": "R-3m", "property": "point defect", "of": {"defect": "Sr on Li's site", "site": ["Li", "6c", 0, 0, 0.4298]}, "method": {"name": "DD-RSH-CAM supercell at one k-point, with the atoms held where r²SCAN left them after a search in PBEsol, and corrected for its size", "program": "VASP 6.6.1, with our DFT code for the band gap and the permittivities, and pydefect 0.10.1 for the correction"}, "notes": ["Charges from +1 to −1 were calculated, in a supercell of 49 atoms whose images lie 10.2 Å apart. There, at one mean-value k-point, away from Γ, VASP relaxed eleven defect structures with PBEsol, and then, with r²SCAN, the best at each charge that the defect held. A relaxation stops, often at its first step in the second functional, once it is predicted to gain under 4 meV more in the first or 8 meV in the second, and that gain is counted. One that runs out of steps may have up to 50 meV left. The size correction (after Kumagai and Oba) uses a static permittivity of 13.2 to 17.6 by axis. Of two sites it is on the one that is lowest at a charge of +1, by 0.21 eV in PBEsol. Its other charges were started only there, and on another site its levels may differ.", "Only the nearest neighbours are listed, so longer bonds may be left out.", "A shallow level's depth isn't the hybrid's own, since the model takes its mass and permittivity from the study in r²SCAN.", "The remaining notes are on the crystal's structure and ground state.", "The gap in r²SCAN is typically 20 to 30% too narrow, by our tests."], "caution": "Some of these results are doubtful; see the notes after them.", "values": {"host_band_gap_eV": 1.94, "stable_charges": [1, 0], "transition_levels": [{"charges": "+1/0", "above_valence_band_eV": 1.91, "below_conduction_band_eV": 0.03, "kind": "shallow donor"}]}, "structure": {"cell": {"a": 4.284, "c": 23.526}, "sites": [["Li", "6c", 0, 0, 0.1377], ["Li", "6c", 0, 0, 0.4298], ["Sr", "3a", 0, 0, 0], ["P", "6c", 0, 0, 0.2458]], "relaxed_in": "r²SCAN", "starting_structure": "a calculated one from the Materials Project"}, "ground_state": {"method": "r²SCAN", "program": "our DFT code", "energy_above_hull_meV_per_atom": 0, "magnetic_order": "none"}, "notes_on_the_results": {"notes": ["VASP then ran DD-RSH-CAM on two of the defect's structures and on the perfect cell, with the atoms held. Those are the states that were stable in r²SCAN or might become so, and the hybrid hasn't tested any other charge. The valence-band top is the perfect cell's highest level, moved by r²SCAN's step from its k-point to the true top, and the gap of 1.9 eV is DD-RSH-CAM's by our DFT code. DD-RSH-CAM's share of exact exchange falls from 100% at short range to 15% at long range, which is the inverse of the crystal's electronic permittivity, and is half way between at 0.4 Å.", "As the Fermi level rises through the gap, the defect's charge goes from +1 to 0. (+1/0) is shallow: no deeper state of its electron was found, and a hydrogen-like model with a calculated band mass of 0.45 free-electron masses binds it by roughly 0.029 eV. No negative state was found to be stable in the gap.", "Counting from the valence-band top, the study from r²SCAN's energies, in HSE06's gap of 1.7 eV, has (+1/0) shallow, about 0.029 eV from the conduction-band bottom by a hydrogen-like model.", "At a charge of +1, it has 7 Li at 2.81 to 2.94 Å and 6 P at 2.94 to 3.38 Å, where Li had 3 P at 2.48 Å and 3 Li at 2.66 Å, and lies 1.1 Å off the site.", "In DD-RSH-CAM some of the charge is in a band at a charge of 0, so that state is left out.", "At a charge of −1 the extra electrons spread widely from each of the search's usual starting structures that settled in PBEsol, whose conduction band lies too low. So four distorted starting structures were relaxed again at a k-point where that band lies 0.58 eV higher. None gave a settled structure with those electrons localised in the gap. A DX centre isn't ruled out.", "These further numbers aren't settled. A state at a charge of 0 isn't counted, since some of the charge is in a band. If it is counted, then by DD-RSH-CAM's own states, at +1 and 0, (+1/0) lies 0.11 eV below the conduction-band bottom. The energy of so spread an electron depends on the cell. At its one k-point, the perfect crystal's lowest empty level lies 0.41 eV above the conduction-band bottom, and the electron gains up to 0.29 eV by exchange with itself."], "on_the_method": {"known_error": "This sort of defect wasn't checked systematically, but donors' levels deeper than 0.1 eV were 0.4 eV from measured ones on average, and anion vacancies' 0.2 eV."}}, "run_times": {"this_property": ["Our DFT code, r²SCAN DFPT permittivity and Born charges with their ground state (7 atoms, 196 k-points, further k-points of its own for the field's response): 11 s on 16 vCPUs (AMD EPYC).", "Our DFT code, RPA@r²SCAN dielectric matrix at one q-point with its ground state (7 atoms, 4 k-points, 1,119 empty bands, 150 eV screening cutoff): 5 s on 16 vCPUs (AMD EPYC).", "Our DFT code, DD-RSH-CAM single point (7 atoms, 196 k-points): 30 s on 16 vCPUs (Intel Xeon).", "Our DFT code, DD-RSH-CAM's screened stand-in single point with band energies (7 atoms, 196 k-points, bands at 1 k-point): 52 s on 16 vCPUs (Intel Xeon).", "Our DFT code, r²SCAN single point (7 atoms, 81 k-points): 5 s on 4 vCPUs (AMD EPYC).", "Our DFT code, HSE06 single point with band energies (7 atoms, 196 k-points, bands at 1 k-point): 28 s on 16 vCPUs (Intel Xeon).", "Our DFT code, r²SCAN single point with band energies (7 atoms, 196 k-points, bands at 4 k-points): 3 s on 4 vCPUs (AMD EPYC).", "Our DFT code, r²SCAN DFPT Γ-point phonons, permittivity and Born charges with their ground state (7 atoms, 196 k-points, further k-points of its own for the field's response): 18 s on 16 vCPUs (AMD EPYC).", "pydefect, finite-size charge corrections, 11 runs: 2 to 3 s each on 4 vCPUs (Intel Xeon), summing to 23 s.", "Its runs, timed or not, include those on the perfect crystal, and the semilocal search for the defect's structures."]}}